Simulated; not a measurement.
{"property": "core-level binding energies and their shifts (XPS)", "surface": "bare Co(0001)", "species": "H2Se (hydrogen selenide), after a reaction on the surface. It is split into Se (bonded to the surface's Co) and 2 × H (bonded to the surface's Co). Within the adsorbate 2 Se–H bonds opened.", "structure_from": "r²SCAN+rVV10 in our DFT code relaxed it, after a search with a learned potential. That search was for the whole adsorbate and met this product on the way, so other products may lie lower, and the barrier to it wasn't calculated. In that functional it lies at -3.66 eV from the clean slab and the free adsorbate.", "series": ["Core levels of the products of the adsorption of the hydrides of Ge, As, Se and Br on bare Co(0001), changing the element", "Core levels of the products of the adsorption of the hydrides of group 16 on bare Co(0001), changing the element", "Core levels of the products of the adsorption of H2Se on the close-packed faces of bare metals, changing the metal", "Core levels of the products of the adsorption of H2Se on the metals, nitrides and oxides that meet in selective deposition, changing the surface"], "slab": "The slab was cut from the bulk crystal, with 4 atomic layers. The lowest 2 are held at the bulk's places. Here its cell has 64 Co, Se and 2 H in all, on 0.84 nm², which makes 1.19 of the added species per nm².", "definition": "A binding energy is the energy that takes one electron out of that atom's core shell, with the other electrons relaxed and the nuclei held, as in the main line of an X-ray photoelectron spectrum (XPS). It counts from the Fermi level. For a shift from a gas, the clean face's work function is added. A shift is this line less the other, so that a positive one is a higher binding energy. Its initial-state part is the change in the depth of the shell's Kohn–Sham level without a hole, and its final-state part is the rest, which is negative where the hole is better screened. Satellites, multiplets and vibrations are left out.", "method": "Plane-wave PAW DFT in VASP 6.6.1, in r²SCAN, RPBE and PBEsol, all on that one structure, with a cutoff of 450 eV, real-space projectors, Gaussian smearing of 0.15 eV, a shifted 3×3 mesh, and the Coulomb kernel cut off across the vacuum. The PAW files are Co, Se_GW and H. Each energy is the difference of two self-consistent total energies, with and without the hole (ΔSCF). The hole is spherical and has no spin, and the rest of the core is frozen. The runs are spin-polarised, with a free moment. The electron goes to the Fermi level. Our own classical correction, for a charge and its mirror image with the calculated dipole, takes out the repulsion of the hole's periodic images. Charges are Bader's, from critic2, and count the hole's own. They're only a rough guide to a shift, since a hole makes its atom's basin swell, and the border between two atoms of one element moves easily. So a species' gain of Bader electrons overstates what the hole draws from the slab, most of all where its atom is bonded to the surface. A bond here is a distance within about 0.4 Å of the sum of two covalent radii.", "scale": "The calculation gives only differences, so each functional is made to match one measured line of each element, which no shift depends on: Se 3d5/2 at 53.1 eV from the Fermi level in 2H-NbSe₂ (as given by Merentsov et al., 2023); Co 2p3/2 at 778.06 eV from the Fermi level in CoTe₂ (as given by Shelke et al., 2025).", "known_errors": "Our lab check was on faces of metals, clean and with atoms or small molecules. r²SCAN missed 19 measured shifts of the substrate's own top atoms by 0.07 eV on average, or 20% of their mean size (RPBE by 0.06 eV and PBEsol by 0.06 eV), and by 0.1 at most, and had the right sign in 15 of the 15 of 0.2 eV or more. It missed 34 binding energies by 0.20 eV on average, or 0.05% (RPBE by 0.26 eV and PBEsol by 0.27 eV), and by 0.7 at most. In a change of those from one species or surface to another it missed by 0.29 eV, or 23% of the changes' mean size. That met our own marks. It had no case like this one, with such a species on this sort of substrate, so these values' errors may be larger. The scale of Se and Co is set in a metallic crystal, and carries over to other materials less well. On such scales r²SCAN's binding energies of gases were off from measurements by -0.1 to +0.1 eV for Sn, -1.2 to -0.3 eV for Ti, -1.1 to -0.3 eV for Cr, +0.3 to +0.4 eV for Fe and +0.2 to +0.9 eV for Co (at most 0.3%), and no other element was tested. A distance between such a line and another element's has that error too, and shifts between like compounds should be surer. On the molecules by which we chose the PAW files, r²SCAN's shifts differed on average from those of all-electron PySCF, whose whole core relaxes, by 0.03 eV for Se (2%; 2 molecules; 0.03 eV in the final-state part alone) and 0.04 eV for Co (5%; 2 molecules; 0.17 eV in the final-state part alone). In tests on Al, Cu or Ru, a line moved by 0.02 eV on average and 0.07 at most with the holes twice as far apart, at the same coverage (6 holes, in PBEsol); by 0.01 eV on average and 0.02 at most with a finer k-mesh (6 holes, in PBEsol); by 0.04 eV on average and 0.14 at most with a cutoff of 600 eV and exact projectors (6 holes, in r²SCAN). At the top of a tall species the holes' distance moved one by 0.11 eV. No thicker slab of a metal was tested. No shift of a surface species from a free molecule was checked against measurements, and such a one also has the error of the face's vacuum level. The lines are for this coverage, and include the field of the species in the other cells. In three PBEsol tests outside metals, a quarter of the coverage moved a line by 0.14 to 0.37 eV, or 14 to 27% of the species' change to the vacuum level. A line also depends on its structure: bonds 0.02 Å shorter moved one molecule's Hf 4f by 0.22 eV.", "substrate": {"about": "Its own lines are of a hole in a supercell of 36 atoms of the bulk crystal, at the slab's calculated lattice. The scales' crystals have lattices of their own, so even a pure metal's line can differ a little from the one that sets its scale.", "binding_energy_eV": {"Co 2p3/2": {"r²SCAN": 778.42, "RPBE": 778.29, "PBEsol": 778.35}}, "clean_face's_work_function_eV": {"r²SCAN": 5.01, "RPBE": 4.78, "PBEsol": 5.1}, "work_function_with_the_species_in_r²SCAN_eV": 5.06}, "lines": [{"line": "Se 3d5/2", "atom": "Se1", "which_is": "Se, bonded to 3 Co of the surface", "atoms_like_it_with_itself": 1, "bond_lengths_ang": {"surface Co": [2.32, 2.33, 2.34]}, "height_over_the_clean_face's_outermost_heavy_atom_ang": 1.9, "binding_energy_eV": {"r²SCAN": 53.42, "RPBE": 53.43, "PBEsol": 53.42}, "shifts": [{"from": "free H2Se's Se bonded to 2 H", "eV": {"r²SCAN": -4.03, "RPBE": -4.06, "PBEsol": -3.69}, "initial-state_part_in_r²SCAN_eV": 0.38, "final-state_part_in_r²SCAN_eV": -4.41}], "in_r²SCAN": {"bader_charge_without_and_with_the_hole_e": [-0.46, -0.42], "species'_gain_of_bader_electrons_with_the_hole": 0.95, "moment_without_and_with_the_hole_muB": [0.11, 0.07], "correction_for_the_hole's_images_already_included_eV": 0.0}}, {"line": "Co 2p3/2", "atom": "Co2", "which_is": "surface Co bonded to 9 Co, and to Se of the species", "atoms_like_it_with_itself": 3, "bond_lengths_ang": {"Co": "2.42 to 2.53", "species Se": [2.32]}, "height_over_the_clean_face's_outermost_heavy_atom_ang": 0.1, "doubt": "The atom has a moment, so its measured line is split by the hole's spin, and this is only about the mean of those parts.", "binding_energy_eV": {"r²SCAN": 778.29, "RPBE": 778.17, "PBEsol": 778.21}, "shifts": [{"from": "the substrate's own line", "eV": {"r²SCAN": -0.13, "RPBE": -0.12, "PBEsol": -0.14}, "initial-state_part_in_r²SCAN_eV": -0.1, "final-state_part_in_r²SCAN_eV": -0.03}], "in_r²SCAN": {"bader_charge_without_and_with_the_hole_e": [0.06, -0.06], "moment_without_and_with_the_hole_muB": [1.76, 0.43], "correction_for_the_hole's_images_already_included_eV": 0.0}}, {"line": "Co 2p3/2", "atom": "Co3", "which_is": "surface Co bonded to 2 H and 9 Co", "atoms_like_it_with_itself": 1, "bond_lengths_ang": {"H": [1.75, 1.76], "Co": "2.45 to 2.48"}, "height_over_the_clean_face's_outermost_heavy_atom_ang": 0.1, "doubt": "The atom has a moment, so its measured line is split by the hole's spin, and this is only about the mean of those parts.", "binding_energy_eV": {"r²SCAN": 778.38, "RPBE": 778.14, "PBEsol": 778.17}, "shifts": [{"from": "the substrate's own line", "eV": {"r²SCAN": -0.03, "RPBE": -0.16, "PBEsol": -0.18}, "initial-state_part_in_r²SCAN_eV": -0.04, "final-state_part_in_r²SCAN_eV": 0.01}], "in_r²SCAN": {"bader_charge_without_and_with_the_hole_e": [0.17, 0.02], "moment_without_and_with_the_hole_muB": [1.81, 0.39], "correction_for_the_hole's_images_already_included_eV": 0.0}}, {"line": "Co 2p3/2", "atom": "Co4", "which_is": "surface Co bonded to H and 9 Co", "atoms_like_it_with_itself": 4, "bond_lengths_ang": {"H": [1.72], "Co": "2.41 to 2.48"}, "height_over_the_clean_face's_outermost_heavy_atom_ang": 0.0, "doubt": "The atom has a moment, so its measured line is split by the hole's spin, and this is only about the mean of those parts.", "binding_energy_eV": {"r²SCAN": 778.38, "RPBE": 778.17, "PBEsol": 778.2}, "shifts": [{"from": "the substrate's own line", "eV": {"r²SCAN": -0.03, "RPBE": -0.12, "PBEsol": -0.15}, "initial-state_part_in_r²SCAN_eV": -0.06, "final-state_part_in_r²SCAN_eV": 0.03}], "in_r²SCAN": {"bader_charge_without_and_with_the_hole_e": [0.07, -0.05], "moment_without_and_with_the_hole_muB": [1.8, 0.46], "correction_for_the_hole's_images_already_included_eV": 0.0}}], "agreement_of_the_functionals": {"shifts_whose_sign_they_agree_on": 2, "shifts_whose_sign_they_disagree_on": 0, "other_shifts_within_0.1_eV_of_zero_in_one_or_more": 2, "their_mean_span": "0.16 eV, or 16% of the shifts' mean size"}, "clean_face's_top_atoms'_binding_energies_in_r²SCAN_eV": ["Co bonded to 9 Co, 0.0 Å deep: 778.28", "Co bonded to 12 Co, 1.9 Å deep: 778.47"], "structure": {"about": "In Å, with z along the outward normal. The atoms with lines are numbered, and the rest of the species and the slab's nearest atoms follow.", "cell_ang": [[9.853, 0.0, 0.0], [-4.927, 8.533, 0.0], [0.0, 0.0, 18.0]], "atoms": ["Se1 0.00 0.00 0.00", "Co2 0.01 -1.44 -1.82", "Co3 3.71 0.74 -1.79", "Co4 0.00 -5.65 -1.87", "H 0.04 -7.02 -0.83", "H 3.71 -0.74 -0.83", "Co -1.26 0.76 -1.81", "Co 1.26 0.77 -1.81", "Co 0.00 -7.08 -3.81", "Co -1.22 -4.94 -3.82", "Co 1.23 -4.94 -3.82", "Co 0.00 -2.80 -3.82", "Co 1.23 -0.67 -3.78", "Co -1.22 -3.53 -1.91", "Co 1.24 -3.53 -1.91", "Co -1.22 -0.67 -3.79", "Co 2.47 1.45 -3.79", "Co 3.70 -0.67 -3.81", "Co -2.46 -5.66 -1.90", "Co 2.47 -1.40 -1.84", "Co 1.26 -7.78 -1.85", "Co 4.94 -1.41 -1.86", "Co 2.48 -5.65 -1.90", "Co -2.47 -1.39 -1.89", "Co 2.47 -7.08 -3.81", "Co 2.47 -2.80 -3.82", "Co -4.92 -5.64 -1.89", "Co -2.46 -2.81 -3.83"]}, "run_times": ["the ground state of a slab in VASP, in PBEsol and then RPBE and then r²SCAN (67 atoms): 4,436 s on 16 vCPUs (Intel Xeon).", "a core hole of a slab in VASP, in PBEsol and then RPBE and then r²SCAN, 4 runs (67 atoms): 3,507 to 5,450 s each on 16 vCPUs (AMD EPYC, Intel Xeon)."]}